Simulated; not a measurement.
{"formula": "BaSn(OH)6", "space_group": "P2_1/c", "property": "band gap under pressure", "method": {"name": "r²SCAN, from cells of slightly less and more volume with the shape and atoms relaxed, at 0 K", "program": "dft", "known_error": "In our tests of r²SCAN on nine mostly stiff crystals without moments, the gap's dE/d ln V was on average 1.0 eV from the measured one and its dE/dP 7 meV per GPa, though a soft crystal's error per GPa can be many times that."}, "notes": ["The slopes leave out spin–orbit coupling, which can change them.", "The remaining notes are on the crystal's structure and ground state.", "The gap in r²SCAN is typically 20 to 30% too narrow, by our tests."], "values": {"gap_slope_with_pressure_meV_per_GPa": 33.1, "gap_slope_with_log_volume_eV": -1.45, "least_direct_gap_slope_with_log_volume_eV": -1.53, "hydrostatic_bulk_modulus_GPa": 43.7}, "structure": {"cell": {"a": 9.355, "b": 6.379, "c": 11.018, "beta": 118.21}, "sites": [["Ba", "4e", 0.1793, 0.0036, 0.7173], ["Sn", "2a", 0, 0, 0], ["Sn", "2d", 0.5, 0, 0.5], ["O", "4e", 0.0432, 0.5966, 0.693], ["O", "4e", 0.0902, 0.7124, 0.9807], ["O", "4e", 0.2213, 0.1486, 0.0817], ["O", "4e", 0.2872, 0.1583, 0.3944], ["O", "4e", 0.3729, 0.7167, 0.4549], ["O", "4e", 0.4941, 0.0213, 0.6885], ["H", "4e", 0.1308, 0.5121, 0.7635], ["H", "4e", 0.185, 0.729, 0.9662], ["H", "4e", 0.261, 0.2213, 0.4632], ["H", "4e", 0.3088, 0.0714, 0.1568], ["H", "4e", 0.4243, 0.6219, 0.5318], ["H", "4e", 0.4912, 0.1695, 0.7055]], "relaxed_in": "r²SCAN", "starting_structure": "a measured one from the Crystallography Open Database"}, "ground_state": {"method": "r²SCAN", "program": "dft", "energy_above_hull_meV_per_atom": 0, "band_gap_eV": 4.51, "band_gap_with_spin_orbit_eV": 4.5, "magnetic_order": "none"}, "notes_on_the_results": {"notes": ["With 2% less and more volume (steps of 0.02 in ln V), and the shape and atoms relaxed, the pressure changes by +0.92 and −0.83 GPa, which is a bulk modulus of 43.7 GPa. Each 1% of volume changes a by 0.38%, b by 0.32% and c by 0.36%, and the angles too.", "The r²SCAN gap changes by +29 meV when squeezed and by −29 meV when stretched, so dE/d ln V is −1.45 eV and dE/dP is 33.1 meV per GPa.", "The least direct gap changes by +31 meV when squeezed and by −30 meV when stretched, so its dE/d ln V is −1.53 eV and its dE/dP is 35.0 meV per GPa."]}, "run_times": {"this_property": ["r²SCAN relaxation in a fixed cell, 9 runs (56 atoms, 72 k-points): from 50 s (3 steps) to 2.2 min (8 steps) on 16 vCPUs (AMD EPYC), summing to 14 min.", "r²SCAN single point with band energies, 3 runs (56 atoms): from 15 s to 29 s (both of those: 18 k-points, bands at 36 k-points) on 16 vCPUs, summing to 70 s.", "Together these used 4.1 vCPU-hours."]}}